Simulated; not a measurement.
{"formula": "Li2CaNpCl8", "space_group": "P-1", "property": "Mössbauer parameters", "of": {"nucleus": "237Np"}, "method": {"name": "r²SCAN", "program": "dft", "known_error": "In our tests its isomer shifts missed 6 measured ones by 6 mm/s on average, of a range of 92."}, "notes": ["The parameters are for atoms at rest. They are calculated with harder PAW data than usual. Velocities are for the γ ray of 59.54 keV. They are calculated without the U, on the structure and in the magnetic order that r²SCAN+U gave. The coupling is eQVzz, for the ground level's tabulated quadrupole moment Q of +3886 mb (Stone, IAEA, INDC(NDS)-0833, 2021).", "The isomer shift is against NpAl₂, from the density at the nucleus by a straight line that is fitted to the measured shifts of 6 sites. So few sites, of which only one is in a metal, make the known error itself unsure. The one of Np(VI) was missed by 16 mm/s when it was left out of the fit. We haven't compared this nucleus's calculated couplings with measured ones.", "Spin–orbit coupling is left out, which can move the gradients at and beside Np. In our tests it moved some heavy elements' by next to nothing, and Bi's in Bi₂Se₃ by over half.", "The gradients are those of the magnetic state, whose order, uneven filling of the orbitals or slight distortion can give a site a gradient or an asymmetry that the structure's symmetry forbids.", "The remaining notes are on the crystal's structure and ground state.", "The ground state's moments on neptunium are the spins alone, without the orbital moments that spin–orbit coupling brings. The real moments on neptunium, and their order, may be quite different, or they may vanish.", "r²SCAN+U can choose the wrong magnetic order, or give one to a crystal that really has none."], "caution": "The crystal's structure or ground state is in some doubt; see the notes after the results.", "values": {"sites": {"Np": {"isomer_shift_mm_per_s": -4, "quadrupole_coupling_mm_per_s": null}}}, "structure": {"cell": {"a": 6.478, "b": 6.612, "c": 8.234, "alpha": 73.76, "beta": 89.72, "gamma": 78.22}, "sites": [["Li", "2i", 0.4534, 0.3637, 0.1743], ["Ca", "1a", 0, 0, 0], ["Np", "1b", 0, 0, 0.5], ["Cl", "2i", 0.1143, 0.2245, 0.6859], ["Cl", "2i", 0.1173, 0.2382, 0.2076], ["Cl", "2i", 0.3703, 0.7504, 0.5526], ["Cl", "2i", 0.3818, 0.7372, 0.0522]], "relaxed_in": "r²SCAN+U (U = 1 eV on Np)", "starting_structure": "a calculated one from the Alexandria database"}, "ground_state": {"method": "r²SCAN+U", "program": "dft", "energy_above_hull_meV_per_atom": 24, "magnetic_order": "ferromagnetic", "kind_of_order_is_decided_in_this_method": false}, "notes_on_the_results": {"notes": ["At Np the calculation gives a quadrupole coupling eQVzz of +34.46 mm/s, from Vzz = +17.6 at 89° to its shortest bond (to Cl) and η = 0.16, with Vzz in 10²¹ V/m².", "No quadrupole coupling is given as a value, since the f shell may be partly filled, and this calculation can't be relied on for which of its orbitals are filled.", "No hyperfine field is given, since at Np it usually comes mostly from the 5f electrons' orbital moment, which needs spin–orbit coupling.", "The remaining notes are on the crystal's structure and ground state.", "The magnetic order is undecided, since the lowest states are too close to rank with confidence.", "The electrons with a U may settle in several states, and this is the lowest that a search found in this cell."]}, "run_times": {"this_property": ["r²SCAN single point (12 atoms, 36 k-points, spin-polarised): 59 s on 4 vCPUs (Intel Xeon).", "r²SCAN single point (12 atoms, 120 k-points, spin-polarised): 66 s on 16 vCPUs (Intel Xeon).", "r²SCAN single point with electric field gradients (12 atoms, 120 k-points, spin-polarised, 800 eV cutoff): 3.4 min on 16 vCPUs (Intel Xeon).", "Together these used 76 vCPU-minutes."]}}